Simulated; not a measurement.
{"formula": "Ni2Ge", "space_group": "Pmmn", "property": "electric field gradients and quadrupole couplings", "method": {"name": "r²SCAN", "program": "our DFT code", "known_error": "In our tests on 74 crystals, 83 quadrupole couplings of various elements lay typically 10% from the measured ones, and within 25% four times in five, though small ones can be far off."}, "notes": ["The gradients are for atoms at rest. Vzz is the tensor's principal value of largest size. A coupling is the size of eQVzz/h, for the isotope's tabulated quadrupole moment Q (Stone, IAEA, INDC(NDS)-0833, 2021). A site's number counts its element's sites in the structure's order."], "caution": "Some of these results are doubtful; see the notes after them.", "structure": {"origin_choice": 2, "cell": {"a": 2.841, "b": 3.818, "c": 6.497}, "sites": [["Ni", "2a", 0.25, 0.25, 0.1138], ["Ni", "2b", 0.25, 0.75, 0.5481], ["Ge", "2a", 0.25, 0.25, 0.758]], "relaxed_in": "r²SCAN", "starting_structure": "a calculated one from the Alexandria database"}, "values": {"sites": {"Ni1": {"Vzz_1e21_V_per_m2": -1.61, "asymmetry": 0.95, "isotope": "61Ni", "quadrupole_coupling_size_MHz": 6.29, "highest_NQR_line_MHz": 3.59}, "Ni2": {"Vzz_1e21_V_per_m2": 2.53, "asymmetry": 0.8, "isotope": "61Ni", "quadrupole_coupling_size_MHz": 9.93, "highest_NQR_line_MHz": 5.47}, "Ge": {"Vzz_1e21_V_per_m2": 12.5, "asymmetry": 0.27, "Vzz_axis": "along a", "isotope": "73Ge", "quadrupole_coupling_size_MHz": 59.2, "highest_NQR_line_MHz": 9.81}}}, "ground_state": {"method": "r²SCAN", "program": "our DFT code", "energy_above_hull_meV_per_atom": 40, "magnetic_order": "none"}, "notes_on_the_results": {"notes": ["By Löwdin's projections, Ge's p orbital along the axis of Vzz holds 0.90 electrons, and the two across it 1.13 each on average. These counts move charge from anions to cations, so they compare only between sites with like neighbours, and to about 0.03 electron. In our tests such counts followed large changes of a gradient, but not always those of about 10%.", "The gradient at Ni1 and Ni2 is less sure than the known error says. In our repeats of gradients over 0.3 × 10²¹ V/m² that passed our other checks, our DFT code's and VASP's sizes differed by over a quarter at 17 of 48 sites of Ni and 12 of 44 of Ir, against 4% of all others.", "At Ni1 and Ni2, a coarser mesh of k-points may change the gradient by up to a quarter, or by 0.04 × 10²¹ V/m² where it is small.", "Where the asymmetry is near 1, Vzz's sign and axis say little.", "The remaining notes are on the crystal's structure and ground state.", "Another structure of this formula, one from the Materials Project in space group Pnma, lies 38 meV per atom below the crystal."]}, "run_times": {"this_property": ["Our DFT code, r²SCAN single point with electric field gradients (6 atoms, 5,400 k-points): 27 s on 16 vCPUs (AMD EPYC).", "Our DFT code, r²SCAN single point with electric field gradients (6 atoms, 2,520 k-points): 33 s on 4 vCPUs (AMD EPYC).", "Our DFT code, r²SCAN single point (6 atoms, 1,296 k-points): 28 s on 4 vCPUs (AMD EPYC).", "Together these used 11 vCPU-minutes."]}}